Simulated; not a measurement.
{"formula": "NbCoNi", "space_group": "Cmcm", "property": "magnetic ground state among collinear orders", "method": {"name": "r²SCAN", "program": "dft", "known_error": "On metals of V to Ni other than oxides and halides in our tests, it told rightly whether a magnet has a net moment or is an antiferromagnet in 82 of 96, made strong magnets' net moments 14% too large on average, and gave moments to 13 of 22 that have no magnetic order. Its competing phases and elements may have used any of our builds. Put on one zero, their energies agreed within 0.13 meV per atom in nine of ten, but about one magnetic run in fifty ended in another state."}, "notes": ["The moments are spins alone, and a site's is that within a sphere whose radius is about 0.4 of its atom's shortest bond.", "r²SCAN puts the magnetic metals Cr, Fe and Co too low in energy beside many of their compounds, so one that has been made can seem unstable, most of all where that element is among its competing phases.", "Plain r²SCAN's moments in the antiferromagnetic metals that we tested were about right where the measured ones are large, but 1 to 2 μB too high where those are about 2 μB or less. Plain r²SCAN also gives moments, small or large, to many metals that have no magnetic order."], "caution": "Some of these results are doubtful; see the notes after them.", "structure": {"cell": {"a": 3.402, "b": 11.673, "c": 3.939}, "sites": [["Nb", "4c", 0, 0.0947, 0.25], ["Co", "4c", 0, 0.4167, 0.25], ["Ni", "4c", 0, 0.7563, 0.25]], "relaxed_in": "r²SCAN", "starting_structure": "a calculated one from the Alexandria database"}, "values": {"magnetic_order": "antiferromagnetic", "kind_of_order_is_decided_in_this_method": true, "net_moment_μB_per_formula_unit": 0.0, "site_moments_μB": {"Co": [1.55, -1.55], "Ni": [0.13, -0.13]}, "list_of_orders": [{"order": "the ground state's order (spins opposed in all of the Co–Co pairs at 2.86 Å, all at 3.31 Å and half at 6.14 Å)", "energy_meV_per_magnetic_atom": -45}, {"order": "spins opposed in half of the Co–Co pairs at 2.86 Å, half at 3.31 Å and 1/4 at 6.14 Å", "energy_meV_per_magnetic_atom": -42}, {"order": "spins opposed in half of the Co–Co pairs at 2.86 Å, half at 3.31 Å and 3/4 at 6.14 Å", "energy_meV_per_magnetic_atom": -38}, {"order": "spins opposed in half of the Co–Co pairs at 2.86 Å, none at 3.31 Å and none at 6.14 Å", "energy_meV_per_magnetic_atom": -33}, {"order": "parallel spins", "energy_meV_per_magnetic_atom": 0}]}, "ground_state": {"method": "r²SCAN", "program": "dft", "energy_above_hull_meV_per_atom": 58}, "notes_on_the_results": {"notes": ["By their coarse meshes of k-points, the list's energies can be several meV off.", "Spins are opposed in all of the Co–Co pairs at 2.77 Å and in all at 3.40 Å. The spins form alternating (112) layers, 1.7 Å apart.", "This is the lowest state found from 12 collinear starts. The list's distances and energies, per Co, are from rougher runs with fewer k-points, on the structure relaxed from parallel spins. With the two compared states relaxed and with the full k-points, this state lies 65 meV per Co below parallel spins. The list leaves out further states, from −32 up.", "In its magnetic order, a distortion strains the crystal by up to 0.2%, which is averaged out in the structure that is given."]}}